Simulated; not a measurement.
{"formula": "TmPdAs", "space_group": "Pnma", "property": "Seebeck coefficient against doping and temperature", "of": {"carriers": "electrons"}, "method": {"name": "Boltzmann equation at a constant relaxation time, on HSE06's bands without spin–orbit coupling, as our own script fitted them to its levels and r²SCAN's", "program": "Our DFT code and BoltzTraP2 26.3.1", "known_error": "In our tests on five undoped semimetals at 300 K, it had the wrong sign in two, and missed the measured coefficients by 8 to 79 μV/K, while it gave another, Fe₂VAl, a false gap of about 1 eV. In later tests with our DFT code on ScAs and WSi₂, whose bands overlap by over 1 eV, it had the right signs, and missed their small coefficients by up to 7 μV/K. In our tests on 16 doped crystals with gaps under 1 eV in r²SCAN, it missed 66 measured coefficients by 20 μV/K in the median, and nine in ten by under 70. Those tests were with spin–orbit coupling."}, "notes": ["BoltzTraP2 interpolated the bands from 487 k-points that symmetry leaves distinct, and misses further points near the edges by about 5 meV.", "Each mass is that of one parabolic band with as many electrons and the same conductivity or Seebeck coefficient. Those are of the electrons alone, and count the undoped crystal's own among them.", "The values without an axis are for grains of all orientations side by side.", "While one sign of carrier conducts, the coefficient depends on how the relaxation time changes with energy, and not on its length. The second set of values has scattering in proportion to the density of states, which in doped crystals missed measurements by more, nearly always falling short, and sometimes had the wrong sign. Among undoped semimetals it had the measured sign in CoSi, NbP, NbAs, TaAs and ScAs, but on r²SCAN's bands not in Fe₂VAl.", "Doping only moves the Fermi level in the static crystal's bands, which is crude at 10²¹ per cm³. Phonon drag and polarons are left out, and whether the crystal can be so doped or so heated isn't calculated.", "The remaining notes are on the crystal's structure and ground state.", "Tm is calculated as trivalent, with its 4f electrons held in the core, so their moment and levels are left out. Its PAW file is pslibrary's, regenerated with an added f projector that was set by agreement with VASP."], "caution": "Some of these results are doubtful; see the notes after them.", "structure": {"cell": {"a": 6.972, "b": 4.054, "c": 7.869}, "sites": [["Tm", "4c", 0.035, 0.25, 0.1924], ["Pd", "4c", 0.1399, 0.25, 0.5634], ["As", "4c", 0.2426, 0.25, 0.8791]], "relaxed_in": "r²SCAN", "starting_structure": "a calculated one from the Materials Project"}, "values": {"net_doping_per_cm3": [1e+18, 1e+19, 1e+20, 1e+21], "seebeck_coefficient_microvolt_per_K": {"300 K": [-13, -87, -77, -35], "600 K": [-12, -36, -123, -68], "900 K": [-16, -27, -108, -96]}, "seebeck_coefficient_with_scattering_by_density_of_states_microvolt_per_K": {"300 K": [15, -16, 6, 4], "600 K": [52, 45, 8, 4], "900 K": [66, 65, 47, 8]}, "seebeck_coefficient_by_axis_microvolt_per_K": {"a": {"300 K": [-65, -130, -102, -36], "600 K": [-68, -96, -162, -71], "900 K": [-67, -81, -159, -101]}, "b": {"300 K": [-2, -78, -70, -30], "600 K": [2, -20, -109, -59], "900 K": [-1, -10, -86, -83]}, "c": {"300 K": [-34, -98, -85, -43], "600 K": [-39, -65, -143, -85], "900 K": [-44, -57, -143, -119]}}, "conductivity_over_relaxation_time_1e18_per_ohm_m_s": {"300 K": [3.4, 4.1, 15, 64], "600 K": [7.6, 7.7, 13, 61], "900 K": [12, 12, 14, 56]}, "conductivity_over_relaxation_time_by_axis_1e18_per_ohm_m_s": {"a": {"300 K": [0.78, 1.1, 5.0, 30], "600 K": [2.0, 2.1, 4.8, 28], "900 K": [3.6, 3.6, 5.2, 26]}, "b": {"300 K": [7.5, 8.7, 29, 110], "600 K": [16, 16, 26, 100], "900 K": [25, 25, 28, 94]}, "c": {"300 K": [2.0, 2.5, 9.5, 52], "600 K": [4.5, 4.6, 8.8, 50], "900 K": [7.4, 7.4, 9.8, 48]}}, "undoped_seebeck_coefficient_microvolt_per_K": {"300 K": -2, "600 K": -10, "900 K": -15}, "undoped_seebeck_coefficient_with_scattering_by_density_of_states_microvolt_per_K": {"300 K": 19, "600 K": 52, "900 K": 66}, "undoped_seebeck_coefficient_by_axis_microvolt_per_K": {"a": {"300 K": -52, "600 K": -65, "900 K": -66}, "b": {"300 K": 9, "600 K": 4, "900 K": 0}, "c": {"300 K": -24, "600 K": -36, "900 K": -42}}, "undoped_conductivity_over_relaxation_time_1e18_per_ohm_m_s": {"300 K": 3.4, "600 K": 7.6, "900 K": 12}, "undoped_conductivity_over_relaxation_time_by_axis_1e18_per_ohm_m_s": {"a": {"300 K": 0.76, "600 K": 2.0, "900 K": 3.6}, "b": {"300 K": 7.5, "600 K": 16, "900 K": 25}, "c": {"300 K": 2.0, "600 K": 4.4, "900 K": 7.4}}, "undoped_carriers_of_each_sign_per_cm3": {"300 K": 5.7e+18, "600 K": 2.2e+19, "900 K": 4.7e+19}, "fermi_level_above_the_conduction_band_bottom_eV": {"300 K": [0.01, 0.03, 0.12, 0.33], "600 K": [-0.01, 0.0, 0.09, 0.31], "900 K": [-0.04, -0.03, 0.04, 0.29]}, "conductivity_mass_in_electron_masses": {"300 K": [0.099, 0.11, 0.19, 0.44], "600 K": [0.19, 0.19, 0.24, 0.47], "900 K": [0.28, 0.28, 0.31, 0.5]}, "seebeck_mass_in_electron_masses": {"300 K": [0.42, 0.43, 0.58, 1.2], "600 K": [0.6, 0.61, 0.71, 1.2], "900 K": [0.8, 0.8, 0.86, 1.2]}, "highest_power_factor_over_relaxation_time_1e10_W_per_m_K2_s": {"300 K": 9.6, "600 K": 31, "900 K": 53}, "doping_at_that_power_factor_per_cm3": {"300 K": 2e+20, "600 K": 4e+20, "900 K": 7e+20}, "seebeck_coefficient_at_that_power_factor_microvolt_per_K": {"300 K": -61, "600 K": -93, "900 K": -108}, "with_a_coefficient_of_at_least_100_microvolt_per_K": {"highest_power_factor_over_relaxation_time_1e10_W_per_m_K2_s": {"300 K": 8.0, "600 K": 30}, "doping_at_that_power_factor_per_cm3": {"300 K": 4e+19, "600 K": 4e+20}, "seebeck_coefficient_at_that_power_factor_microvolt_per_K": {"300 K": -100, "600 K": -100}}, "overlap_of_these_bands_eV": 0.01}, "ground_state": {"method": "r²SCAN", "program": "our DFT code", "energy_above_hull_meV_per_atom": 8, "magnetic_order_without_4f_moments": "none"}, "notes_on_the_results": {"notes": ["The bands are r²SCAN's, corrected by a fit to HSE06's own levels at 97 k-points. Near the edges the fit misses a point that is left out of it by about 15 meV, on average.", "The bands have next to no gap or overlap, against an overlap of 0.01 eV in r²SCAN. A narrow gap or an overlap can change much with the method, and these results with it. HSE06 was made self-consistent on a thin k-mesh, which can widen a narrow gap by about 0.05 eV. The 4f electrons of Tm are held in the core. That leaves out their moments, which would scatter the carriers, and their levels, which may lie in the gap and trap them.", "Within 0.3 eV of their bottom, the conduction bands have minima at a point near k = (0.13, 0, 0.17) (4 valleys), at the zone-boundary point k = (0.5, 0, 0.5) (one valley, 0.16 eV higher), at the zone-boundary point k = (0, 0.5, 0.5) (one valley, shared by 2 bands, 0.26 eV higher) and at a point near k = (0, 0.04, 0) (2 valleys, 0.28 eV higher). Here k is in the reciprocal axes of the conventional cell. Near the conduction band's bottom the fit misses one of HSE06's own levels by 57 meV, so a valley there may be only the fit's, and the electrons' masses and coefficients may be well off. Valleys with a barrier of under 15 meV between them count as one.", "These bands leave out spin–orbit coupling, which our DFT code can't give with the PAW files that we made to hold 4f in the core. It would change the coefficient wherever it splits or moves a band's edge. In VASP's r²SCAN, the bands have a gap of 0.03 eV with it, and a gap or overlap of under 0.05 eV without.", "If the real crystal has a gap, even HSE06 may leave it too narrow or closed, since the structure was relaxed without one, which can move the bonds that set it.", "The undoped crystal's own electrons and holes change the coefficient by 10 μV/K or more up to 10¹⁹ per cm³ at 300 K, up to 10²⁰ at 600 K and up to 10²⁰ at 900 K, and the second set's often at heavier doping and lower temperature too. Those values hang on the overlap, and on giving electrons and holes the same relaxation time.", "The undoped values hang on the overlap, and the coefficient above all on the assumption that electrons and holes have the same relaxation time. At 300, 600 and 900 K the two sets disagree even in its sign, so the bands alone don't settle it.", "The highest power factor is sought among the dopings of 10¹⁷ to 10²¹ per cm³ that give the coefficient the carriers' own sign, and leave the Fermi level within 0.5 eV of the overlap. At 300 and 600 K its coefficient is under 100 μV/K in size, so the carriers' own conduction of heat would leave a poor thermoelectric.", "The remaining notes are on the crystal's structure and ground state.", "Learned potentials relaxed some other structures of this formula and put them higher, and DFT didn't calculate them, so one may still be lower.", "The ground state's bands, in r²SCAN, touch or overlap only slightly, and that functional can close a real gap."]}, "run_times": {"this_property": ["Our DFT code, r²SCAN single point with band energies, 6 runs (12 atoms, 240 k-points): from 6 s (bands at 40 k-points) to 18 s (bands at 105 k-points) on 16 vCPUs, summing to 69 s.", "Our DFT code, r²SCAN single point with band energies, 3 runs (12 atoms, 240 k-points): from 12 s (bands at 9 k-points) to 16 s (bands at 30 k-points) on 4 vCPUs (AMD EPYC), summing to 41 s.", "Gaussian-process model of a hybrid's correction to the bands, 5 runs: 2 s each on 4 vCPUs (AMD EPYC), summing to 10 s.", "Our DFT code, HSE06 single point with band energies, 4 runs (12 atoms, 16 k-points, light settings): from 95 s (bands at 20 k-points) to 4.9 min (bands at 28 k-points) on 16 vCPUs (Intel Xeon), summing to 11 min.", "BoltzTraP2, band interpolation and Boltzmann transport (12 atoms, 8 bands, 487 irreducible k-points): 16 s on 4 vCPUs (AMD EPYC).", "BoltzTraP2, band interpolation and search for valleys (12 atoms, 8 bands, 487 irreducible k-points): 13 s on 4 vCPUs (AMD EPYC).", "Together these used 3.4 vCPU-hours."]}}